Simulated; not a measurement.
{"subject": "A step of wet etching: the B–N bond of B(NH₂)₂–NHB(NH₂)₂, attacked in water by H₃PO₄, with 3 further water molecules", "context": "The cluster is a free molecule that stands for one site of boron nitride, with no lattice to hold it. The etchant is met in hot phosphoric acid. Clusters and etchants are crossed systematically, so this needn't be a workable etch, and one step's rate isn't a film's etch rate.", "cluster_smiles": "NB(N)[NH:2][B:1](N)N", "etchant_smiles": "[OH:3]P(O)(O)=O", "numbered_atoms": "1 is the centre, 2 leaves it, and 3 or an atom like it attacks. Protons on N, O, S and halogens are free to move, so the names are of the starting forms.", "total_charge": 0, "method": {"search": "A learned potential (OrbMol-v2), with a correction for the solvent that we fitted to DFT, searched at random for the complexes, intermediates and saddles, with protons passing directly or by way of the other molecules. It kept only paths on which the named etchant breaks the named bond, though a water may bind the centre too, and which leave the cluster's other bonds whole. So an attack by another of the molecules, on another bond or on a capping group may be faster. Most of that search ran on a quicker network that we taught to copy the potential, which then refined the lowest. All structures are closed shells, so no path by way of radicals, or of the solid's own electrons and holes, was searched.", "structures_and_vibrations": "B3LYP-D4 in PySCF, in a C-PCM continuum of water with SMD's radii (but at least 2 Å for metals), then converged the lowest candidates, followed each saddle downhill to both its ends by relaxations in short steps, and gave the vibrations, by differences of its forces. Its basis is def2-SVP on H to F, and def2-TZVP on heavier atoms without the main groups' f functions, with diffuse functions on N, chalcogens and halogens. Every structure, vibration and energy here is from DFT or beyond. ", "energies": "Final energies are single points by PySCF, in the def2-TZVPD basis with density fitting, in SMD's continuum of water at 25 °C, with SMD18's radii for Br and I and at least 2 Å for each metal. Elements past Kr have def2's scalar-relativistic core potentials, and there is no other relativity, no spin–orbit coupling and no counterpoise correction. The second continuum is C-PCM, with 1.2 times the van der Waals radii (1.32 Å for H, and at least 2.4 Å for metals) and no surface tensions. The values in a vacuum are on the same structures. There most ions with two or more negative charges don't bind their last electrons, which only the basis holds in. CCSD(T) is a composite estimate of its basis limit in a vacuum, with ωB97M-V's solvation energy added: Hartree–Fock in quadruple zeta, MP2's correlation extrapolated from triple and quadruple zeta (both by PySCF), and Psi4's DLPNO-CCSD(T) less its local MP2 in triple zeta, with its normal cut-offs, but for a tight one on pairs and looser ones on triples. The bases are jun-cc-pV(n+d)Z for H, B to F and Al to Cl, cc-pwCVnZ for the d block, and aug-cc-pwCVnZ less its highest diffuse shell for the heavier p block, with core potentials from Cu on. The d block's outer cores and the heavier p block's d shells are correlated, and other cores are frozen. On 14 small reactions of ours, the local approximation was 0.014 eV (0.6% of their mean size) from canonical CCSD(T) on average, and at most 0.04 eV (3%), and bound every complex a little too weakly.", "charges_and_bond_orders": "Charges, Wiberg's bond orders (both in intrinsic atomic orbitals) and frontier levels are ωB97M-V's in SMD. Atoms are numbered by their lines in that point's own structure, and angles are in degrees.", "free_energies": "A free energy adds to each method's energy the zero-point and thermal terms of a rigid rotor and harmonic oscillator, with Grimme's free-rotor entropy for soft modes, at 1 mol/L. Each state is the lowest arrangement that was found for it, with no symmetry number or entropy of conformers, so values are for one bond. Changes of conformer and of hydrogen bonds, the moves of protons away from an intermediate's centre or within the reactants' and products' complexes, and a metal's uptake of water are all taken to be fast.", "barriers_and_rates": "The barrier is the largest rise in free energy along the path, from the separate reactants, their complex, or any intermediate that is reached before that rise's top. B3LYP-D4, with estimated thermal terms, judges which minima off the path are so reached. But where such a minimum seemed deep enough to raise the barrier, and its way in lay within about 30 kJ/mol of that top, ωB97M-V at 25 °C settles it for all methods. Every method's barrier is along the path that is lowest by ωB97M-V, which needn't be its own lowest. Rates are Eyring's, with no tunnelling or recrossing. The continuum is that of pure water at 25 °C at every temperature, which is a rough stand-in for a hot or concentrated bath, and its own entropy is counted in the energy. Bringing molecules together costs a gas's entropy here, so a barrier from the separate reactants probably grows too fast with temperature, by roughly 15 kJ/mol in 100 K, and these rates give no reliable activation energy."}, "known_errors": "These calculations missed their check against measurements, in every method. On 31 measured rates of molecules in water, ωB97M-V's barriers are 13 kJ/mol (17%) off on average, which is over a hundredfold in rate. It orders 49 of 53 clearly different pairs of molecules' rates rightly, but its differences are about as far off as the measured ones are large. Against 19 etch rates of Si, Ge and their compounds, each taken as one site's barrier, it's 27 kJ/mol (30%) off, and orders only 16 of 21 clear pairs rightly, so it doesn't predict selectivities. Its 22 activation energies are 30 kJ/mol (51%) too low on average. No molecule tested an oxidation, fluoride's attack on Si, or any bond of Si or Ge but Si–O, and nothing tested HfO₂, ZrO₂, a low-k film or any III–V compound but AlN. In our own tests, three new searches in place of the one, with an earlier and less thorough way of following them up, moved 102 barriers by 4 kJ/mol (6%) on average, 13 of them by over 10, and by at most 26. Converging and vibrating the structures again in a triple-zeta basis on every atom moved 21 smaller cases' barriers by 1.2 kJ/mol (1.4%) on average, and by at most 4. The forces leave out the grid's response. Adding it, on a finer grid, moved 34 structures' free energies by 0.3 kJ/mol on average (0.4% of a typical barrier), and by at most 3.", "separate_reactants": {"about": "The zero of every level is the cluster alone at 1 mol/L, and the etchant together with its waters at 1 mol/L, each in the continuum.", "cluster": {"centre": "B5", "centre's_charge": 0.74, "centre's_neighbours": [{"atoms": "B5–N4", "group": "NH(B), which leaves", "length_ang": 1.448, "bond_order": 0.99, "charge": -0.86, "hydrogen_bonds_accepted": 0}, {"atoms": "B5–N6", "group": "NH₂", "length_ang": 1.434, "bond_order": 1.1, "charge": -0.85, "hydrogen_bonds_accepted": 0, "angle_from_the_leaving_atom": 119}, {"atoms": "B5–N7", "group": "NH₂", "length_ang": 1.436, "bond_order": 1.08, "charge": -0.86, "hydrogen_bonds_accepted": 0, "angle_from_the_leaving_atom": 122}], "highest_filled_eV": -8.926, "lowest_empty_eV": 0.605}, "etchant_with_its_waters": {"molecules": "H₃PO₄ + 3 H₂O", "highest_filled_eV": -11.023, "imaginary_modes_counted_as_real_per_cm": ["14i"]}}, "mechanism": "associative: the centre takes a new group, and the bond breaks afterwards", "lowest_path_found": [{"point": "the reactants' complex", "molecules": "B₂H₁₀N₅⁺ + H₂PO₄⁻ + 3 H₂O", "free_energy_at_25_C_kJ_per_mol": {"ωB97M-V": 1.0, "PBE0-D3(BJ)": -9.7, "r²SCAN-D4": -11.2, "LC-ωPBE-D3(BJ)": -2.8, "ωB97M-V in C-PCM": 13.7}, "energy_without_thermal_terms_by_ωB97M-V_kJ_per_mol": -75.8, "centre": "B5", "centre's_charge": 0.79, "centre's_neighbours": [{"atoms": "B5–N4", "group": "NH(B), which leaves", "length_ang": 1.419, "bond_order": 1.08, "charge": -0.83, "hydrogen_bonds_accepted": 0}, {"atoms": "B5–N6", "group": "NH₂", "length_ang": 1.401, "bond_order": 1.23, "charge": -0.81, "hydrogen_bonds_accepted": 0, "angle_from_the_leaving_atom": 124}, {"atoms": "B5–N7", "group": "NH₃", "length_ang": 1.533, "bond_order": 0.77, "charge": -0.67, "hydrogen_bonds_accepted": 0, "angle_from_the_leaving_atom": 120}]}, {"point": "saddle 1", "what": "Between the two ends of its descents, B5–O12 forms and H26 moves from O10 to N6.", "unstable_mode_per_cm": "188i", "that_mode_mostly_changes": ["B5–O12"], "free_energy_at_25_C_kJ_per_mol": {"ωB97M-V": 23.3, "PBE0-D3(BJ)": 18.1, "r²SCAN-D4": 14.5, "LC-ωPBE-D3(BJ)": 20.9, "ωB97M-V in C-PCM": 30.9}, "energy_without_thermal_terms_by_ωB97M-V_kJ_per_mol": -57.6, "centre": "B5", "centre's_charge": 0.78, "centre's_neighbours": [{"atoms": "B5–N4", "group": "NH(B), which leaves", "length_ang": 1.432, "bond_order": 1.05, "charge": -0.83, "hydrogen_bonds_accepted": 0}, {"atoms": "B5–N6", "group": "NH₂", "length_ang": 1.456, "bond_order": 1.01, "charge": -0.82, "hydrogen_bonds_accepted": 1, "angle_from_the_leaving_atom": 124}, {"atoms": "B5–N7", "group": "NH₃", "length_ang": 1.548, "bond_order": 0.75, "charge": -0.65, "hydrogen_bonds_accepted": 0, "angle_from_the_leaving_atom": 117}, {"atoms": "B5–O12", "group": "O(P)", "length_ang": 2.114, "bond_order": 0.24, "charge": -0.99, "hydrogen_bonds_accepted": 1, "angle_from_the_leaving_atom": 101}]}, {"point": "intermediate 1", "what": "an adduct", "molecules": "B₂H₁₂PN₅O₄ + 3 H₂O", "free_energy_at_25_C_kJ_per_mol": {"ωB97M-V": -52.6, "PBE0-D3(BJ)": -60.5, "r²SCAN-D4": -63.2, "LC-ωPBE-D3(BJ)": -63.7, "ωB97M-V in C-PCM": -31.4}, "energy_without_thermal_terms_by_ωB97M-V_kJ_per_mol": -147.5, "centre": "B5", "centre's_charge": 0.78, "centre's_neighbours": [{"atoms": "B5–N4", "group": "NH(B), which leaves", "length_ang": 1.498, "bond_order": 0.87, "charge": -0.84, "hydrogen_bonds_accepted": 0}, {"atoms": "B5–N6", "group": "NH₃", "length_ang": 1.612, "bond_order": 0.65, "charge": -0.67, "hydrogen_bonds_accepted": 0, "angle_from_the_leaving_atom": 111}, {"atoms": "B5–N7", "group": "NH₃", "length_ang": 1.606, "bond_order": 0.67, "charge": -0.65, "hydrogen_bonds_accepted": 0, "angle_from_the_leaving_atom": 111}, {"atoms": "B5–O12", "group": "O(P)", "length_ang": 1.43, "bond_order": 0.86, "charge": -0.85, "hydrogen_bonds_accepted": 0, "angle_from_the_leaving_atom": 111}]}, {"point": "saddle 2", "what": "Between the two ends of its descents, H20 moves from O11 to N4.", "unstable_mode_per_cm": "960i", "that_mode_mostly_changes": ["N4–H20", "O11–H20"], "free_energy_at_25_C_kJ_per_mol": {"ωB97M-V": -34.8, "PBE0-D3(BJ)": -49.5, "r²SCAN-D4": -51.5, "LC-ωPBE-D3(BJ)": -51.4, "ωB97M-V in C-PCM": -18.4}, "energy_without_thermal_terms_by_ωB97M-V_kJ_per_mol": -114.4, "centre": "B5", "centre's_charge": 0.8, "centre's_neighbours": [{"atoms": "B5–N4", "group": "NH(B), which leaves", "length_ang": 1.535, "bond_order": 0.8, "charge": -0.82, "hydrogen_bonds_accepted": 1}, {"atoms": "B5–N6", "group": "NH₃", "length_ang": 1.59, "bond_order": 0.7, "charge": -0.64, "hydrogen_bonds_accepted": 0, "angle_from_the_leaving_atom": 112}, {"atoms": "B5–N7", "group": "NH₃", "length_ang": 1.584, "bond_order": 0.71, "charge": -0.66, "hydrogen_bonds_accepted": 0, "angle_from_the_leaving_atom": 109}, {"atoms": "B5–O12", "group": "O(P)", "length_ang": 1.446, "bond_order": 0.85, "charge": -0.85, "hydrogen_bonds_accepted": 0, "angle_from_the_leaving_atom": 113}], "other_changing_bonds": [{"atoms": "N4–H20", "length_ang": 1.334, "bond_order": 0.35}, {"atoms": "O11–H20", "length_ang": 1.177, "bond_order": 0.46}]}, {"point": "intermediate 2", "what": "an adduct", "molecules": "B₂H₁₂PN₅O₄ + 3 H₂O", "free_energy_at_25_C_kJ_per_mol": {"ωB97M-V": -38.2, "PBE0-D3(BJ)": -49.5, "r²SCAN-D4": -48.3, "LC-ωPBE-D3(BJ)": -54.0, "ωB97M-V in C-PCM": -5.0}, "energy_without_thermal_terms_by_ωB97M-V_kJ_per_mol": -131.5, "centre": "B5", "centre's_charge": 0.8, "centre's_neighbours": [{"atoms": "B5–N4", "group": "NH₂(B), which leaves", "length_ang": 1.58, "bond_order": 0.7, "charge": -0.71, "hydrogen_bonds_accepted": 0}, {"atoms": "B5–N6", "group": "NH₃", "length_ang": 1.587, "bond_order": 0.7, "charge": -0.66, "hydrogen_bonds_accepted": 0, "angle_from_the_leaving_atom": 108}, {"atoms": "B5–N7", "group": "NH₃", "length_ang": 1.575, "bond_order": 0.72, "charge": -0.65, "hydrogen_bonds_accepted": 0, "angle_from_the_leaving_atom": 109}, {"atoms": "B5–O12", "group": "O(P)", "length_ang": 1.416, "bond_order": 0.92, "charge": -0.85, "hydrogen_bonds_accepted": 0, "angle_from_the_leaving_atom": 112}]}, {"point": "saddle 3", "what": "Between the two ends of its descents, H22 moves from N6 to O10.", "unstable_mode_per_cm": "659i", "that_mode_mostly_changes": ["N6–H22", "O10–H22"], "free_energy_at_25_C_kJ_per_mol": {"ωB97M-V": -32.4, "PBE0-D3(BJ)": -46.3, "r²SCAN-D4": -47.0, "LC-ωPBE-D3(BJ)": -47.2, "ωB97M-V in C-PCM": -19.8}, "energy_without_thermal_terms_by_ωB97M-V_kJ_per_mol": -110.3, "centre": "B5", "centre's_charge": 0.79, "centre's_neighbours": [{"atoms": "B5–N4", "group": "NH₂(B), which leaves", "length_ang": 1.587, "bond_order": 0.7, "charge": -0.7, "hydrogen_bonds_accepted": 0}, {"atoms": "B5–N6", "group": "NH₂", "length_ang": 1.536, "bond_order": 0.83, "charge": -0.8, "hydrogen_bonds_accepted": 1, "angle_from_the_leaving_atom": 110}, {"atoms": "B5–N7", "group": "NH₃", "length_ang": 1.586, "bond_order": 0.7, "charge": -0.66, "hydrogen_bonds_accepted": 0, "angle_from_the_leaving_atom": 109}, {"atoms": "B5–O12", "group": "O(P)", "length_ang": 1.452, "bond_order": 0.83, "charge": -0.85, "hydrogen_bonds_accepted": 0, "angle_from_the_leaving_atom": 108}], "other_changing_bonds": [{"atoms": "N6–H22", "length_ang": 1.383, "bond_order": 0.33}, {"atoms": "O10–H22", "length_ang": 1.139, "bond_order": 0.5}]}, {"point": "intermediate 3", "what": "an adduct", "molecules": "B₂H₁₂PN₅O₄ + 3 H₂O", "free_energy_at_25_C_kJ_per_mol": {"ωB97M-V": -33.8, "PBE0-D3(BJ)": -42.5, "r²SCAN-D4": -40.8, "LC-ωPBE-D3(BJ)": -44.7, "ωB97M-V in C-PCM": -19.7}, "energy_without_thermal_terms_by_ωB97M-V_kJ_per_mol": -119.7, "centre": "B5", "centre's_charge": 0.78, "centre's_neighbours": [{"atoms": "B5–N4", "group": "NH₂(B), which leaves", "length_ang": 1.597, "bond_order": 0.67, "charge": -0.7, "hydrogen_bonds_accepted": 0}, {"atoms": "B5–N6", "group": "NH₃", "length_ang": 1.61, "bond_order": 0.66, "charge": -0.66, "hydrogen_bonds_accepted": 0, "angle_from_the_leaving_atom": 106}, {"atoms": "B5–N7", "group": "NH₂", "length_ang": 1.503, "bond_order": 0.91, "charge": -0.83, "hydrogen_bonds_accepted": 1, "angle_from_the_leaving_atom": 110}, {"atoms": "B5–O12", "group": "O(P)", "length_ang": 1.457, "bond_order": 0.83, "charge": -0.85, "hydrogen_bonds_accepted": 0, "angle_from_the_leaving_atom": 111}]}, {"point": "saddle 4", "what": "Between the two ends of its descents, B5–N4 breaks.", "unstable_mode_per_cm": "219i", "that_mode_mostly_changes": ["N4–B5"], "free_energy_at_25_C_kJ_per_mol": {"ωB97M-V": -3.3, "PBE0-D3(BJ)": -9.4, "r²SCAN-D4": -14.8, "LC-ωPBE-D3(BJ)": -6.0, "ωB97M-V in C-PCM": 0.4}, "energy_without_thermal_terms_by_ωB97M-V_kJ_per_mol": -84.4, "centre": "B5", "centre's_charge": 0.82, "centre's_neighbours": [{"atoms": "B5–N4", "group": "NH₂(B), which leaves", "length_ang": 2.269, "bond_order": 0.2, "charge": -0.8, "hydrogen_bonds_accepted": 0}, {"atoms": "B5–N6", "group": "NH₃", "length_ang": 1.539, "bond_order": 0.74, "charge": -0.67, "hydrogen_bonds_accepted": 0, "angle_from_the_leaving_atom": 92}, {"atoms": "B5–N7", "group": "NH₂", "length_ang": 1.411, "bond_order": 1.17, "charge": -0.83, "hydrogen_bonds_accepted": 0, "angle_from_the_leaving_atom": 104}, {"atoms": "B5–O12", "group": "O(P)", "length_ang": 1.392, "bond_order": 0.94, "charge": -0.81, "hydrogen_bonds_accepted": 0, "angle_from_the_leaving_atom": 100}]}, {"point": "the products' complex", "molecules": "BH₈PN₂O₅ + BH₆N₃ + 2 H₂O", "free_energy_at_25_C_kJ_per_mol": {"ωB97M-V": -97.6, "PBE0-D3(BJ)": -105.1, "r²SCAN-D4": -108.0, "LC-ωPBE-D3(BJ)": -106.8, "ωB97M-V in C-PCM": -89.3}, "energy_without_thermal_terms_by_ωB97M-V_kJ_per_mol": -183.3, "centre": "B5", "centre's_charge": 0.85, "centre's_neighbours": [{"atoms": "B5–N4", "group": "NH₂(B), which leaves", "length_ang": 4.414, "bond_order": 0, "charge": -0.83, "hydrogen_bonds_accepted": 1}, {"atoms": "B5–N6", "group": "NH₃", "length_ang": 1.589, "bond_order": 0.67, "charge": -0.67, "hydrogen_bonds_accepted": 0}, {"atoms": "B5–N7", "group": "NH₃", "length_ang": 1.601, "bond_order": 0.65, "charge": -0.66, "hydrogen_bonds_accepted": 0}, {"atoms": "B5–O8", "group": "O(P)", "length_ang": 1.454, "bond_order": 0.8, "charge": -0.87, "hydrogen_bonds_accepted": 0}, {"atoms": "B5–O15", "group": "OH", "length_ang": 1.42, "bond_order": 0.93, "charge": -0.8, "hydrogen_bonds_accepted": 0}]}], "other_minima": [{"point": "intermediate 4", "what": "an adduct", "molecules": "B₂H₁₂PN₅O₄ + 3 H₂O", "free_energy_at_25_C_kJ_per_mol": {"ωB97M-V": -20.8, "PBE0-D3(BJ)": -30.6, "r²SCAN-D4": -32.5, "LC-ωPBE-D3(BJ)": -29.5, "ωB97M-V in C-PCM": -11.1}, "energy_without_thermal_terms_by_ωB97M-V_kJ_per_mol": -109.1, "centre": "B5", "centre's_charge": 0.76, "centre's_neighbours": [{"atoms": "B5–N4", "group": "NH(B), which leaves", "length_ang": 1.518, "bond_order": 0.83, "charge": -0.84, "hydrogen_bonds_accepted": 0}, {"atoms": "B5–N6", "group": "NH₃", "length_ang": 1.63, "bond_order": 0.62, "charge": -0.65, "hydrogen_bonds_accepted": 0, "angle_from_the_leaving_atom": 108}, {"atoms": "B5–N7", "group": "NH₂", "length_ang": 1.529, "bond_order": 0.85, "charge": -0.84, "hydrogen_bonds_accepted": 1, "angle_from_the_leaving_atom": 115}, {"atoms": "B5–O12", "group": "O(P)", "length_ang": 1.476, "bond_order": 0.78, "charge": -0.85, "hydrogen_bonds_accepted": 0, "angle_from_the_leaving_atom": 109}]}], "ways_into_side_wells": [{"from": "the reactants' complex", "to": "an adduct", "point": "saddle 5", "what": "Between the two ends of its descents, B5–O15 forms.", "unstable_mode_per_cm": "214i", "that_mode_mostly_changes": ["B5–O15"], "free_energy_at_25_C_kJ_per_mol": {"ωB97M-V": 33.7, "PBE0-D3(BJ)": 28.7, "r²SCAN-D4": 25.0, "LC-ωPBE-D3(BJ)": 31.3, "ωB97M-V in C-PCM": 44.1}, "energy_without_thermal_terms_by_ωB97M-V_kJ_per_mol": -48.6, "centre": "B5", "centre's_charge": 0.77, "centre's_neighbours": [{"atoms": "B5–N4", "group": "NH(B), which leaves", "length_ang": 1.452, "bond_order": 0.97, "charge": -0.85, "hydrogen_bonds_accepted": 0}, {"atoms": "B5–N6", "group": "NH₂", "length_ang": 1.443, "bond_order": 1.08, "charge": -0.85, "hydrogen_bonds_accepted": 0, "angle_from_the_leaving_atom": 122}, {"atoms": "B5–N7", "group": "NH₃", "length_ang": 1.57, "bond_order": 0.72, "charge": -0.65, "hydrogen_bonds_accepted": 0, "angle_from_the_leaving_atom": 114}, {"atoms": "B5–O15", "group": "OH₂", "length_ang": 1.914, "bond_order": 0.33, "charge": -0.68, "hydrogen_bonds_accepted": 0, "angle_from_the_leaving_atom": 101}]}, {"from": "an adduct", "to": "an adduct", "point": "saddle 6", "what": "Between the two ends of its descents, H25 moves from O15 to O10 and H26 moves from O12 to N4.", "unstable_mode_per_cm": "894i", "that_mode_mostly_changes": ["N4–H26", "O12–H26"], "free_energy_at_25_C_kJ_per_mol": {"ωB97M-V": 26.1, "PBE0-D3(BJ)": 12.4, "r²SCAN-D4": 8.7, "LC-ωPBE-D3(BJ)": 12.7, "ωB97M-V in C-PCM": 39.7}, "energy_without_thermal_terms_by_ωB97M-V_kJ_per_mol": -45.4, "centre": "B5", "centre's_charge": 0.77, "centre's_neighbours": [{"atoms": "B5–N4", "group": "NH(B), which leaves", "length_ang": 1.53, "bond_order": 0.81, "charge": -0.8, "hydrogen_bonds_accepted": 1}, {"atoms": "B5–N6", "group": "NH₂", "length_ang": 1.485, "bond_order": 0.98, "charge": -0.88, "hydrogen_bonds_accepted": 0, "angle_from_the_leaving_atom": 112}, {"atoms": "B5–N7", "group": "NH₃", "length_ang": 1.607, "bond_order": 0.67, "charge": -0.64, "hydrogen_bonds_accepted": 0, "angle_from_the_leaving_atom": 111}, {"atoms": "B5–O15", "group": "OH₂", "length_ang": 1.545, "bond_order": 0.64, "charge": -0.62, "hydrogen_bonds_accepted": 0, "angle_from_the_leaving_atom": 107}], "other_changing_bonds": [{"atoms": "N4–H26", "length_ang": 1.357, "bond_order": 0.34}, {"atoms": "O10–H25", "length_ang": 1.452, "bond_order": 0.23}, {"atoms": "O12–H26", "length_ang": 1.167, "bond_order": 0.48}, {"atoms": "O15–H25", "length_ang": 1.05, "bond_order": 0.6}]}, {"from": "an adduct", "to": "an adduct", "point": "saddle 7", "what": "Between the two ends of its descents, H22 moves from O14 to N6, H31 moves from O15 to O14 and H32 moves from O10 to O15.", "unstable_mode_per_cm": "390i", "that_mode_mostly_changes": ["O14–H22", "N6–H22"], "free_energy_at_25_C_kJ_per_mol": {"ωB97M-V": 12.6, "PBE0-D3(BJ)": 0.3, "r²SCAN-D4": -3.1, "LC-ωPBE-D3(BJ)": -2.5, "ωB97M-V in C-PCM": 35.0}, "energy_without_thermal_terms_by_ωB97M-V_kJ_per_mol": -66.8, "centre": "B5", "centre's_charge": 0.81, "centre's_neighbours": [{"atoms": "B5–N4", "group": "NH₂(B), which leaves", "length_ang": 1.588, "bond_order": 0.7, "charge": -0.69, "hydrogen_bonds_accepted": 0}, {"atoms": "B5–N6", "group": "NH₃", "length_ang": 1.553, "bond_order": 0.77, "charge": -0.71, "hydrogen_bonds_accepted": 0, "angle_from_the_leaving_atom": 114}, {"atoms": "B5–N7", "group": "NH₃", "length_ang": 1.587, "bond_order": 0.68, "charge": -0.67, "hydrogen_bonds_accepted": 0, "angle_from_the_leaving_atom": 106}, {"atoms": "B5–O15", "group": "OH", "length_ang": 1.433, "bond_order": 0.89, "charge": -0.75, "hydrogen_bonds_accepted": 1, "angle_from_the_leaving_atom": 108}], "other_changing_bonds": [{"atoms": "N6–H22", "length_ang": 1.162, "bond_order": 0.56}, {"atoms": "O14–H22", "length_ang": 1.403, "bond_order": 0.29}, {"atoms": "O14–H31", "length_ang": 1.699, "bond_order": 0.14}]}, {"from": "intermediate 1", "to": "intermediate 4", "point": "saddle 8", "what": "Between the two ends of its descents, H21 moves from N6 to O10.", "unstable_mode_per_cm": "54i", "that_mode_mostly_changes": ["N6–H21"], "free_energy_at_25_C_kJ_per_mol": {"ωB97M-V": -5.9, "PBE0-D3(BJ)": -10.3, "r²SCAN-D4": -11.6, "LC-ωPBE-D3(BJ)": -11.2, "ωB97M-V in C-PCM": -1.0}, "energy_without_thermal_terms_by_ωB97M-V_kJ_per_mol": -93.3, "centre": "B5", "centre's_charge": 0.76, "centre's_neighbours": [{"atoms": "B5–N4", "group": "NH(B), which leaves", "length_ang": 1.516, "bond_order": 0.83, "charge": -0.84, "hydrogen_bonds_accepted": 0}, {"atoms": "B5–N6", "group": "NH₂", "length_ang": 1.5, "bond_order": 0.94, "charge": -0.9, "hydrogen_bonds_accepted": 0, "angle_from_the_leaving_atom": 112}, {"atoms": "B5–N7", "group": "NH₃", "length_ang": 1.654, "bond_order": 0.58, "charge": -0.67, "hydrogen_bonds_accepted": 0, "angle_from_the_leaving_atom": 108}, {"atoms": "B5–O12", "group": "O(P)", "length_ang": 1.493, "bond_order": 0.74, "charge": -0.86, "hydrogen_bonds_accepted": 0, "angle_from_the_leaving_atom": 115}], "other_changing_bonds": [{"atoms": "N6–H21", "length_ang": 2.991, "bond_order": 0}]}], "net_reaction": {"about": "That bond's reaction with the neutral reagent, between separate molecules in the continuum with no explicit water, each at 1 mol/L but for water, which is pure. The form of NB(N)OP(=O)(O)O that is used has NH₃(B) and O(P) in place of the named form's NH₂(B) and OH(P), since none was found that is clearly lower by ωB97M-V. Against eight measured equilibria, ωB97M-V's net reactions are 28 kJ/mol (109%) too favourable for the four in which HF replaces a borate's OH, and 6 (47%) off on average for the rest.", "smiles": "NB(N)NB(N)N + O=P(O)(O)O >> NB(N)N + NB(N)OP(=O)(O)O", "free_energy_at_25_C_kJ_per_mol": {"ωB97M-V": -47.7, "PBE0-D3(BJ)": -49.5, "r²SCAN-D4": -52.1, "LC-ωPBE-D3(BJ)": -51.7, "CCSD(T)": -46.3, "ωB97M-V in C-PCM": -38.7}, "energy_without_thermal_terms_by_ωB97M-V_kJ_per_mol": -48.8}, "other_saddles_or_held_points": {"about": "These are the structures' own B3LYP-D4 energies, with no thermal terms, above the reactants' complex. None is on the paths above.", "list": [{"between": ["an adduct", "an adduct"], "is_a_saddle": true, "energy_kJ_per_mol": 6.0, "changing_bonds_ang": ["N–H 1.17", "O–H 1.38"]}, {"between": ["the products' complex", "an adduct"], "is_a_saddle": true, "energy_kJ_per_mol": 30.9, "changing_bonds_ang": ["N–B 2.71", "B–O 2.83"]}, {"between": ["the reactants' complex", "intermediate 4"], "is_a_saddle": true, "energy_kJ_per_mol": 33.4, "changing_bonds_ang": ["B–O 2.15"]}]}, "starts_in_the_search": 8910, "series": ["B–NHB(NH₂)₂, with NH₂ or OH on the centre, in which what changes is the number of OH groups on the centre", "B(NH₂)₂–NHB(NH₂)₂ with each etchant"], "structures_ang": {"the separate cluster": ["N 0.406 -1.897 -0.592", "B -0.606 -0.896 -0.780", "N -1.677 -1.149 -1.700", "N -0.574 0.367 -0.072", "B 0.423 1.013 0.757", "N 0.056 2.185 1.498", "N 1.764 0.510 0.863", "H 0.322 -2.810 -1.028", "H 1.022 -1.903 0.212", "H -2.373 -0.453 -1.943", "H -1.787 -2.027 -2.196", "H -1.427 0.912 -0.179", "H -0.893 2.539 1.538", "H 0.712 2.712 2.063", "H 2.472 1.025 1.376", "H 2.160 -0.128 0.183"], "the reactants' complex": ["N 1.610 3.746 0.507", "B 0.902 2.617 0.991", "N 1.596 1.699 1.889", "N -0.449 2.385 0.514", "B -1.432 1.366 0.620", "N -2.624 1.355 -0.116", "N -1.222 0.182 1.569", "O 0.601 -1.555 0.605", "P 1.664 -1.137 -0.399", "O 0.998 -0.154 -1.473", "O 2.725 -0.187 0.302", "O 2.400 -2.258 -1.073", "O -1.417 -2.947 -0.521", "O -1.252 -1.106 -2.527", "O 0.746 -4.378 -1.786", "H 1.231 4.387 -0.182", "H 2.551 3.977 0.806", "H 1.063 1.173 2.577", "H 2.416 2.092 2.349", "H 2.301 0.522 0.901", "H -3.331 0.633 -0.028", "H -2.851 2.068 -0.803", "H -0.446 -0.465 1.222", "H -0.988 0.474 2.525", "H -2.064 -0.399 1.644", "H 0.161 -0.510 -1.897", "H -0.744 3.114 -0.136", "H -0.724 -2.467 0.006", "H -2.159 -3.108 0.080", "H -1.079 -1.581 -3.355", "H -1.457 -1.811 -1.864", "H -0.097 -4.081 -1.393", "H 1.370 -3.650 -1.553"], "saddle 1": ["N 1.313 2.304 -3.193", "B 0.740 1.152 -2.593", "N 1.388 -0.142 -2.786", "N -0.410 1.289 -1.725", "B -1.025 0.336 -0.850", "N -1.285 -1.048 -1.223", "N -1.965 0.895 0.244", "O 2.103 -1.367 1.955", "P 1.476 -1.024 0.639", "O 0.730 -2.307 0.046", "O 2.650 -0.705 -0.397", "O 0.472 0.114 0.626", "O 0.235 1.701 2.847", "O -2.182 -1.009 2.347", "O 0.150 -1.022 3.844", "H 2.123 2.266 -3.802", "H 0.969 3.244 -3.029", "H 0.811 -0.980 -2.782", "H 2.051 -0.197 -3.557", "H 2.279 -0.464 -1.309", "H -1.304 -1.250 -2.220", "H -2.079 -1.498 -0.772", "H -2.072 0.209 1.029", "H -2.901 1.091 -0.132", "H -1.610 1.767 0.652", "H -0.054 -1.988 -0.513", "H -0.622 2.259 -1.498", "H 0.150 0.983 3.499", "H 0.360 1.201 2.006", "H -2.278 -1.889 1.954", "H -1.352 -1.059 2.880", "H 0.908 -1.214 3.234", "H 0.231 -1.649 4.578"], "intermediate 1": ["N -1.531 1.016 -1.557", "B -0.180 1.738 -1.695", "N -0.123 2.754 -2.670", "N 0.894 1.351 -0.869", "B 0.956 0.280 0.176", "N 1.553 -1.082 -0.447", "N 1.983 0.673 1.347", "O 0.317 -1.246 2.837", "P -0.840 -1.032 1.854", "O -1.179 -2.300 1.068", "O -2.060 -0.368 2.481", "O -0.326 0.050 0.764", "O -1.111 -1.819 -1.522", "O 2.227 -2.802 1.845", "O -3.080 1.475 0.821", "H -2.009 1.226 -0.649", "H -2.182 1.278 -2.303", "H -0.907 3.008 -3.262", "H 0.715 3.299 -2.844", "H 1.776 1.818 -1.074", "H 2.389 -0.905 -1.012", "H 1.801 -1.800 0.260", "H 2.975 0.635 1.090", "H 1.789 1.622 1.683", "H 1.816 0.029 2.138", "H -1.421 -0.022 -1.585", "H -1.611 -2.471 -2.033", "H -1.218 -2.070 -0.554", "H 0.839 -1.488 -1.071", "H 1.900 -3.711 1.789", "H 1.492 -2.285 2.289", "H -2.713 0.811 1.474", "H -2.931 2.340 1.231"], "saddle 2": ["N 2.980 -0.076 -1.682", "B 1.978 0.430 -0.817", "N 2.185 1.578 -0.005", "N 0.658 -0.258 -0.766", "B -0.667 0.516 -0.715", "N -0.553 1.929 -1.435", "N -1.781 -0.298 -1.494", "O -2.225 -0.973 2.090", "P -0.968 -0.149 1.939", "O -0.649 0.758 3.101", "O 0.264 -1.063 1.557", "O -1.111 0.792 0.633", "O -2.420 -2.645 -0.030", "O 0.800 2.940 2.472", "O 0.082 -3.693 0.773", "H 2.822 -0.850 -2.318", "H 3.919 0.305 -1.724", "H 1.590 1.857 0.774", "H 3.084 2.049 0.009", "H 0.575 -0.786 0.457", "H -1.413 2.482 -1.337", "H -0.346 1.853 -2.438", "H -2.675 0.206 -1.500", "H -1.969 -1.222 -1.032", "H 0.164 -2.797 1.178", "H 0.213 2.475 -1.016", "H 0.245 2.150 2.712", "H -2.450 -2.076 0.785", "H -1.606 -3.174 0.114", "H -1.535 -0.486 -2.473", "H 0.174 3.572 2.088", "H 0.630 -1.038 -1.424", "H 0.005 -4.304 1.522"], "intermediate 2": ["N 2.744 0.122 -1.127", "B 1.712 -0.764 -0.768", "N 1.592 -2.095 -1.207", "N 0.606 -0.227 0.131", "B -0.659 0.466 -0.513", "N -0.160 1.637 -1.460", "N -1.422 -0.577 -1.414", "O -1.699 0.402 2.916", "P -1.287 1.541 1.982", "O -2.154 2.774 2.098", "O 0.222 1.818 2.053", "O -1.556 0.963 0.464", "O -1.880 -2.938 0.061", "O 1.310 3.373 0.232", "O -0.640 -1.881 2.206", "H 2.811 1.070 -0.771", "H 3.514 -0.146 -1.732", "H 0.841 -2.711 -0.915", "H 2.273 -2.536 -1.818", "H 0.955 0.485 0.799", "H -0.965 2.154 -1.830", "H 0.395 1.329 -2.267", "H -2.304 -0.174 -1.752", "H -1.667 -1.444 -0.876", "H -1.484 -2.642 0.920", "H 0.424 2.324 -0.926", "H 0.934 2.830 0.990", "H -1.051 -1.027 2.558", "H -2.807 -3.137 0.261", "H -0.895 -0.878 -2.241", "H 2.260 3.187 0.230", "H 0.253 -0.978 0.756", "H -0.215 -2.321 2.955"], "saddle 3": ["N 0.213 1.472 -2.982", "B -0.612 1.033 -1.925", "N -1.623 1.799 -1.323", "N -0.367 -0.381 -1.398", "B 0.700 -0.548 -0.235", "N 0.730 -2.011 0.234", "N 2.125 -0.117 -0.779", "O 1.551 0.491 3.053", "P 0.225 0.146 2.409", "O -0.073 -1.400 2.513", "O -0.947 0.961 2.899", "O 0.347 0.381 0.824", "O -3.062 0.867 1.292", "O 3.674 -0.264 1.601", "O -2.729 -1.418 -0.148", "H 0.871 0.869 -3.465", "H 0.121 2.392 -3.401", "H -2.152 1.499 -0.507", "H -1.820 2.751 -1.613", "H -1.260 -0.773 -1.022", "H 1.664 -2.423 0.281", "H 0.261 -1.859 1.525", "H 2.134 0.854 -1.111", "H 2.464 -0.705 -1.549", "H -3.864 0.976 1.823", "H 0.149 -2.648 -0.313", "H 2.922 0.037 2.186", "H -2.931 -0.618 0.401", "H -2.297 0.915 1.937", "H 2.814 -0.176 0.006", "H 4.364 0.408 1.704", "H -0.103 -0.996 -2.177", "H -3.491 -1.515 -0.739"], "intermediate 3": ["N 2.748 0.136 -1.151", "B 1.719 -0.775 -0.848", "N 1.617 -2.085 -1.354", "N 0.612 -0.289 0.076", "B -0.671 0.410 -0.569", "N -0.119 1.627 -1.467", "N -1.462 -0.581 -1.375", "O -1.723 0.435 2.907", "P -1.199 1.585 1.919", "O -2.047 2.793 2.158", "O 0.301 1.732 2.074", "O -1.509 0.997 0.469", "O -2.313 -2.652 0.176", "O 1.757 3.029 0.231", "O -0.729 -1.937 2.207", "H 2.790 1.072 -0.759", "H 3.518 -0.090 -1.772", "H 0.860 -2.715 -1.111", "H 2.303 -2.487 -1.984", "H 0.976 0.387 0.767", "H -0.912 2.200 -1.774", "H 0.363 1.311 -2.315", "H -2.320 -0.165 -1.742", "H -1.993 -1.907 -0.437", "H -1.345 -2.323 1.524", "H 0.536 2.251 -0.952", "H 1.235 2.648 0.987", "H -1.340 -0.468 2.712", "H -2.062 -3.476 -0.268", "H -0.952 -0.958 -2.177", "H 1.683 3.990 0.324", "H 0.259 -1.064 0.657", "H -0.580 -2.631 2.867"], "saddle 4": ["N 2.577 -0.657 -2.110", "B 2.618 0.499 -1.224", "N 2.824 1.798 -1.735", "N 2.313 0.300 0.190", "B 0.163 0.933 0.543", "N 0.045 0.023 1.778", "N 0.249 2.324 0.764", "O -0.057 -1.087 -2.539", "P -0.854 -0.983 -1.170", "O -0.374 -2.013 -0.181", "O -2.318 -0.946 -1.490", "O -0.428 0.478 -0.632", "O -2.132 -2.858 1.707", "O -3.787 0.708 0.078", "O -2.678 -0.236 2.447", "H 2.866 -1.549 -1.707", "H 2.996 -0.543 -3.031", "H 3.009 1.985 -2.715", "H 2.776 2.631 -1.159", "H 2.460 -0.646 0.540", "H -0.948 0.031 2.129", "H 0.239 -0.953 1.514", "H 0.256 2.967 -0.021", "H -2.847 -3.337 1.263", "H -3.107 0.154 1.648", "H 0.664 0.298 2.547", "H -3.508 1.613 -0.126", "H 0.948 -0.952 -2.422", "H -1.507 -2.595 0.981", "H 0.674 2.708 1.602", "H -3.260 0.134 -0.537", "H 2.739 0.968 0.831", "H -2.612 -1.198 2.239"], "the products' complex": ["N -0.076 -2.892 -0.712", "B 0.395 -1.851 -1.581", "N -0.539 -1.104 -2.371", "N 1.801 -1.460 -1.559", "B -1.153 0.330 1.190", "N -1.678 0.732 -0.255", "N -1.569 -1.200 1.417", "O 0.300 0.295 1.187", "P 1.358 1.404 0.750", "O 0.752 2.265 -0.334", "O 1.885 2.122 1.963", "O 2.543 0.508 0.171", "O 0.162 1.894 4.037", "O 0.927 1.686 -2.979", "O -1.761 1.186 2.146", "H 0.585 -3.526 -0.271", "H -0.965 -3.347 -0.906", "H -1.438 -1.507 -2.620", "H -0.207 -0.427 -3.053", "H 2.146 -1.018 -2.410", "H -1.264 1.645 -0.485", "H -2.699 0.812 -0.302", "H -1.083 -1.832 0.748", "H -2.579 -1.358 1.335", "H -1.297 -1.492 2.362", "H 0.844 2.028 3.325", "H -1.357 0.079 -1.000", "H 2.456 -2.181 -1.259", "H 0.011 2.775 4.411", "H 1.533 2.348 -3.340", "H 0.885 1.885 -2.009", "H -1.147 1.409 2.882", "H 2.228 -0.210 -0.476"], "intermediate 4": ["N 0.006 -2.341 0.397", "B 0.903 -1.676 1.455", "N 1.539 -2.563 2.352", "N 1.049 -0.278 1.458", "B 0.441 0.823 0.608", "N -1.045 1.151 1.194", "N 1.194 2.153 0.659", "O -0.098 2.091 -2.595", "P -0.591 0.672 -2.040", "O -0.252 -0.337 -3.107", "O -2.043 0.769 -1.629", "O 0.302 0.342 -0.781", "O 1.209 -2.369 -2.176", "O -2.598 -1.165 0.118", "O -0.224 3.945 -0.721", "H -0.175 -3.325 0.619", "H -0.924 -1.883 0.289", "H 1.419 -3.570 2.327", "H 2.167 -2.244 3.083", "H 1.659 0.072 2.195", "H -1.640 0.314 1.210", "H -1.542 1.858 0.644", "H 1.385 2.452 1.618", "H 2.107 2.061 0.208", "H 0.362 3.333 -0.134", "H 0.459 -2.330 -0.549", "H 0.674 -1.632 -2.585", "H 0.974 -3.164 -2.677", "H -0.980 1.498 2.156", "H -2.514 -0.494 -0.616", "H -3.344 -1.736 -0.114", "H 0.321 4.721 -0.921", "H -0.202 2.852 -1.944"], "saddle 5": ["N 0.720 3.140 -0.381", "B 1.080 1.885 -0.943", "N 1.066 1.740 -2.401", "N 1.377 0.719 -0.159", "B 1.273 0.512 1.275", "N 1.818 1.449 2.226", "N 1.483 -0.980 1.715", "O -0.420 -1.518 -1.911", "P -1.760 -0.634 -1.963", "O -2.074 -0.154 -0.554", "O -2.871 -1.363 -2.653", "O -1.319 0.575 -2.896", "O -2.719 -2.144 1.176", "O -0.231 -2.864 0.387", "O -0.625 0.543 1.526", "H 0.503 3.943 -0.961", "H 0.501 3.284 0.598", "H 1.089 2.597 -2.952", "H 1.714 1.060 -2.797", "H -1.006 0.057 2.274", "H 1.897 2.430 1.979", "H 1.610 1.336 3.215", "H 2.460 -1.256 1.557", "H 1.306 -1.109 2.718", "H -1.130 0.254 0.706", "H -0.424 1.022 -2.682", "H 0.881 -1.663 1.210", "H -2.624 -1.401 0.526", "H 1.399 -0.136 -0.710", "H -3.453 -2.683 0.846", "H -0.040 -3.813 0.365", "H -1.152 -2.767 0.747", "H -0.329 -2.062 -1.079"], "saddle 6": ["N 0.509 2.717 -0.645", "B 1.446 1.809 -1.203", "N 2.415 2.226 -2.155", "N 1.410 0.374 -0.815", "B 1.077 -0.121 0.594", "N 1.347 -1.573 0.751", "N 1.920 0.675 1.707", "O -1.618 -2.640 -1.702", "P -1.647 -1.060 -2.089", "O -2.056 -0.293 -0.825", "O -2.584 -0.957 -3.249", "O -0.182 -0.681 -2.463", "O -3.456 -1.511 1.159", "O -1.566 -0.748 2.946", "O -0.366 0.334 0.908", "H 0.471 3.694 -0.915", "H -0.222 2.435 -0.003", "H 3.103 1.598 -2.555", "H 2.470 3.174 -2.512", "H -0.747 -0.074 1.756", "H 0.953 -2.150 0.009", "H 1.065 -1.975 1.645", "H 1.747 1.686 1.684", "H 1.704 0.354 2.659", "H -1.056 0.084 0.157", "H 0.520 -0.195 -1.669", "H 2.926 0.532 1.568", "H -4.321 -1.082 1.246", "H 2.266 -0.094 -1.121", "H -3.026 -1.078 0.378", "H -1.116 -1.538 3.284", "H -2.323 -1.090 2.399", "H -1.065 -2.834 -0.927"], "saddle 7": ["N 3.247 -1.947 -0.202", "B 1.912 -1.846 -0.631", "N 1.446 -2.154 -1.922", "N 0.885 -1.320 0.373", "B 0.641 0.248 0.443", "N 1.932 1.072 0.703", "N 0.047 0.668 -0.967", "O -3.588 0.269 -0.689", "P -3.037 -1.124 -0.033", "O -2.616 -0.713 1.452", "O -1.810 -1.454 -0.839", "O -4.156 -2.107 0.061", "O -2.038 2.677 -0.450", "O 0.667 2.928 1.875", "O -0.300 0.504 1.493", "H 3.550 -1.711 0.737", "H 3.993 -2.276 -0.805", "H 0.466 -2.118 -2.183", "H 2.057 -2.494 -2.658", "H -0.048 -1.720 0.166", "H 2.537 0.638 1.407", "H 1.502 2.043 1.175", "H 0.723 0.705 -1.736", "H -0.435 1.581 -0.900", "H 2.511 1.264 -0.119", "H 0.335 3.597 1.260", "H -0.692 -0.022 -1.211", "H -2.607 1.880 -0.477", "H 1.125 -1.630 1.322", "H -1.827 2.795 0.489", "H -0.194 1.467 1.761", "H -1.745 -0.203 1.493", "H -4.483 0.500 -0.389"], "saddle 8": ["N 1.569 3.223 0.088", "B 0.874 2.009 -0.103", "N 1.418 0.795 0.662", "N -0.284 1.843 -0.881", "B -1.077 0.635 -1.339", "N -2.421 1.029 -1.877", "N -0.186 -0.152 -2.487", "O -2.005 -2.129 1.304", "P -1.712 -0.665 1.122", "O -3.064 0.211 1.258", "O -0.766 -0.043 2.128", "O -1.189 -0.468 -0.339", "O 0.553 -3.243 1.002", "O 1.796 -1.621 -0.831", "O 1.073 -1.701 3.292", "H 2.378 3.316 0.692", "H 1.284 4.092 -0.352", "H 2.261 1.004 1.205", "H 1.633 -0.025 0.054", "H -0.614 2.708 -1.305", "H -3.740 -0.014 0.597", "H -2.941 0.256 -2.293", "H 0.125 0.489 -3.222", "H -0.732 -0.891 -2.940", "H 0.645 -0.604 -2.073", "H 0.397 -1.075 2.928", "H 0.891 -2.824 1.825", "H 0.672 0.466 1.325", "H -2.394 1.783 -2.563", "H 1.357 -2.255 -0.204", "H 2.689 -1.968 -0.972", "H -0.398 -2.981 1.015", "H 1.904 -1.202 3.284"]}, "run_times": ["search by a learned potential (OrbMol-v2) plus a model of solvation (33 atoms): 810 s on 32 vCPUs (AMD EPYC).", "convergence of saddles, with the descents to their ends, by B3LYP-D4 in C-PCM water, in PySCF, 11 runs (33 atoms): 509 to 1,773 s each on 16 vCPUs (AMD EPYC, Intel Xeon).", "relaxation of the lowest candidates by B3LYP-D4 in C-PCM water, in PySCF, 6 runs (33 atoms): 323 to 1,460 s each on 16 vCPUs (AMD EPYC, Intel Xeon).", "vibrations by B3LYP-D4 in C-PCM water, in PySCF, 14 runs (33 atoms): 914 to 2,234 s each on 32 vCPUs (AMD EPYC, Intel Xeon).", "def2-TZVPD single points in PySCF, in four functionals in SMD water, and in ωB97M-V also in C-PCM and a vacuum, 17 runs (33 atoms): 654 to 1,148 s each on 8 vCPUs (AMD EPYC, Intel Xeon).", "search by a learned potential (OrbMol-v2) plus a model of solvation, 6 runs (14 to 17 atoms): 60 to 428 s each on 16 vCPUs (AMD EPYC, Intel Xeon).", "relaxation of the lowest candidates by B3LYP-D4 in C-PCM water, in PySCF, 7 runs (8 to 17 atoms): 26 to 276 s each on 4 vCPUs (AMD EPYC, Intel Xeon).", "vibrations by B3LYP-D4 in C-PCM water, in PySCF, 3 runs (8 to 16 atoms): 79 to 451 s each on 4 vCPUs (AMD EPYC, Intel Xeon).", "vibrations by B3LYP-D4 in C-PCM water, in PySCF, 4 runs (14 to 17 atoms): 98 to 213 s each on 16 vCPUs (AMD EPYC, Intel Xeon).", "def2-TZVPD single points in PySCF, in four functionals in SMD water, and in ωB97M-V also in C-PCM and a vacuum, 7 runs (8 to 17 atoms): 44 to 293 s each on 4 vCPUs (AMD EPYC, Intel Xeon).", "search by a learned potential (OrbMol-v2) plus a model of solvation, 2 runs (8 to 10 atoms): 161 to 273 s each on 4 vCPUs (AMD EPYC)."]}